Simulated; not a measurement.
{"formula": "CuFe2O2(PO4)2", "space_group": "P2_1/c", "property": "altermagnetism and spin splitting", "method": {"name": "r²SCAN+U (U = 2.5 eV on Fe)", "program": "dft", "known_error": "Its classing of a given order agreed with a second analysis for all 137 antiferromagnets in our tests, so it is as sure as the calculated order and structure."}, "notes": ["The remaining notes are on the crystal's structure and ground state.", "r²SCAN binds monovalent Cu in oxides too weakly against divalent Cu and the metal, by about 0.1 eV for each Cu atom in our test against measurement. So it makes Cu₂O unstable against CuO and Cu, though the real one is stable.", "r²SCAN+U can choose the wrong magnetic order, or give one to a crystal that really has none."], "caution": "The crystal's structure or ground state is in some doubt; see the notes after the results.", "structure": {"cell": {"a": 6.836, "b": 8.026, "c": 6.972, "beta": 117.89}, "sites": [["Cu", "2a", 0, 0, 0], ["Fe", "4e", 0.2531, 0.2243, 0.4762], ["P", "4e", 0.2596, 0.5953, 0.2543], ["O", "4e", 0.073, 0.7143, 0.1187], ["O", "4e", 0.1547, 0.0341, 0.8503], ["O", "4e", 0.2181, 0.142, 0.2036], ["O", "4e", 0.334, 0.014, 0.6218], ["O", "4e", 0.4488, 0.6922, 0.4308]], "relaxed_in": "r²SCAN+U (U = 2.5 eV on Fe)", "starting_structure": "a calculated one from the Materials Project"}, "values": {"is_altermagnet": false, "largest_spin_moment_within_a_sphere_μB": 3.79, "best_other_order_less_best_altermagnet_meV_per_magnetic_atom": -6.5}, "ground_state": {"method": "r²SCAN+U", "program": "dft", "energy_above_hull_meV_per_atom": 109, "magnetic_order": "antiferromagnetic"}, "notes_on_the_results": {"notes": ["In the calculated order, spins are parallel out to 3.51 Å, and opposed in all of the Fe–Fe pairs at 4.84 Å and in none at 5.11 Å. The real crystal's pattern can be another.", "It isn't an altermagnet, since a translation takes one spin's atoms to the other's, which makes the two spins' bands the same at every k-point. Of the orders that were searched, the best altermagnet lies 6.5 meV per Fe higher.", "The remaining notes are on the crystal's structure and ground state.", "The ground state's Fermi level lies about 0.5 eV below a gap of about 0.4 eV, with 4 holes between them for every 60 atoms.", "The crystal comes out as a metal with its U, which suits insulators: a U favours moments, and an order of charges or orbitals that would open a gap can be missed."]}}